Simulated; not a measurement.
{"formula": "FrYbTe2", "space_group": "R-3m", "property": "orbital make-up of the electronic states", "method": {"name": "r²SCAN+rVV10, with Löwdin's projections of the states", "program": "our DFT code", "known_error": "In our tests on 61 crystals, our DFT code and VASP agreed within 0.05 eV on a centre and 1 point on a share nine times in ten, but another choice of orbitals often changes a share by 10 to 60% of itself, and typically moves a centre by 0.1 eV, or by 0.3 for an early metal's d and 0.7 for a metal's p."}, "notes": ["Our DFT code projects the states on free atoms' orbitals, made orthogonal by Löwdin's method, and our own script averages over energy, so counts and shares are approximate.", "A shell's centre is the mean energy of the middle 80% of its filled states, over all its element's atoms, and its marks are the means around their 10% and 90% points. Its count includes its share of the bonds, so a formally empty shell has one too.", "Energies are from the Fermi level, and states are counted down to −12 eV, or −17 for Yb 5d, Te 5s and Te 5p. A shell may have gaps between its marks, so its centre is a mean and needn't be a level. Weight in a distant band can pull a mark far out, and the centre too.", "Densities of states are of both spins, and are converged to about 5%, except beside narrow peaks and in dips. Those at the Fermi level are averaged over about 0.1 eV, so beside a steep edge they take in its tail.", "The empty d shell of Fr isn't projected on, though those of Ca, Sr and Ba are. So the other atoms' figures take in part of that weight, and can read up to about a fifth higher than they would beside one of those three.", "The rest of the states lies in shells that aren't named, such as most elements' outer s, or in no orbital, as between the atoms. Most metals' empty p shells aren't projected on, so their neighbours' counts and shares take in part of that weight.", "The d shell of Yb is wide enough to take in part of the neighbours' states, so its weight in the filled states and at the Fermi level can be too high.", "These states are calculated without spin–orbit coupling, which would split Te 5p and Yb 4f.", "The remaining notes are on the crystal's structure and ground state.", "Nearly all the compounds of Fr from which the hull is built are copies of like elements' compounds, so a missing competing phase is likelier than usual.", "r²SCAN binds trivalent Yb too weakly, by about 0.6 eV for each Yb atom beyond its usual error, and divalent YbCl₂ by 0.4, in our tests against measurement. It also puts Yb's filled 4f levels too high, which narrows the gap of a compound of divalent Yb or closes it.", "r²SCAN+rVV10 can give a metal moments that are too large, or that the real one lacks, and can choose the wrong order."], "caution": "The crystal's structure or ground state is in some doubt; see the notes after the results.", "structure": {"cell": {"a": 4.514, "c": 26.883}, "sites": [["Fr", "3a", 0, 0, 0], ["Yb", "3b", 0, 0, 0.5], ["Te", "6c", 0, 0, 0.2279]], "relaxed_in": "r²SCAN+rVV10", "starting_structure": "a guess, made by putting other elements into another crystal's structure, with its cell estimated from like compounds, by learned potentials and a fit to DFT's volumes"}, "values": {"filled_shells": {"Yb 5d": {"electrons_per_atom": 1.9, "centre_eV": null, "lower_mark_eV": null, "upper_mark_eV": -0.8}, "Yb 4f": {"electrons_per_atom": 13.4, "centre_eV": -1.21, "lower_mark_eV": -1.7, "upper_mark_eV": -0.6}, "Te 5s": {"electrons_per_atom": 1.7, "centre_eV": -10.02, "lower_mark_eV": -10.4, "upper_mark_eV": -8.9}, "Te 5p": {"electrons_per_atom": 4.7, "centre_eV": -1.4, "lower_mark_eV": -2.6, "upper_mark_eV": -0.5}}, "states_at_the_fermi_level_per_eV_per_atom": 0.99, "mean_states_per_eV_per_atom_in_ranges_from_the_fermi_level": {"−1.5 to 0 eV": 3.06, "−0.3 to 0 eV": 0.58, "0 to 0.3 eV": 0.84, "0 to 1.5 eV": 0.17}, "shares_at_the_fermi_level_percent": {"Yb 4f": 66, "Te 5p": 31, "Yb 5d": 2, "the rest": 2}, "states_at_the_fermi_level_per_eV_per_atom_of_its_element": {"Yb 5d": 0.067, "Yb 4f": 2.59, "Te 5s": 0.004, "Te 5p": 0.61}}, "ground_state": {"method": "r²SCAN+rVV10", "program": "our DFT code", "energy_above_hull_meV_per_atom": 45, "magnetic_order": "antiferromagnetic"}, "notes_on_the_results": {"notes": ["Part of Yb 5d lies far down, among the s bands, which pull its lower mark down to −10.0 eV, and can pull its centre too, which comes out at −3.31 eV, so neither is given as a value.", "Within 1.5 eV of the Fermi level the density of states, per eV and atom and averaged over about 0.1 eV, is highest (8.55) at −1.35 eV. It stays above half of that from −1.53 to −1.18 eV, which reaches beyond those 1.5 eV. Within 1.5 eV of the Fermi level it is lowest (0.000) at +1.25 eV.", "The remaining notes are on the crystal's structure and ground state.", "With an open 4f shell on Yb, the crystal may really have a gap: in our tests r²SCAN left none in NaYbS₂, to which HSE06 gave 2.2 eV."]}, "run_times": {"this_property": ["Our DFT code, r²SCAN+rVV10 single point with density of states (8 atoms, 320 k-points, 2,025-point k-mesh for the density of states, spin-polarised): 6.7 min on 16 vCPUs (AMD EPYC)."]}}